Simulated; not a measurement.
{"formula": "RbZnRuBr6", "space_group": "P312", "property": "band gap", "method": {"name": "HSE06, without phonons or spin–orbit coupling", "program": "dft", "known_error": "In our one test on a magnet of a 4d or 5d metal HSE06's gap was about 2 eV wider than the measured one, and in 44 magnetic insulators of 3d metals it missed by 0.7 eV on average."}, "notes": ["An atomic sphere holds only a third to three quarters of a 4d or 5d ion's spin.", "The remaining notes are on the crystal's structure and ground state.", "r²SCAN+rVV10 can choose the wrong magnetic order, or give one to a crystal that really has none."], "caution": "The crystal's structure or ground state is in some doubt; see the notes after the results.", "values": {"band_gap_eV": 1.78, "gap_type": "direct", "valence_top_at": "M", "conduction_bottom_at": "M", "least_direct_gap_eV": 1.78, "sizes_of_the_largest_moments_within_atomic_spheres_μB": {"Ru": 0.79}}, "structure": {"cell": {"a": 6.599, "c": 7.611}, "sites": [["Rb", "1a", 0, 0, 0], ["Zn", "1d", "1/3", "2/3", 0.5], ["Ru", "1f", "2/3", "1/3", 0.5], ["Br", "6l", 0.3716, 0.0105, 0.3088]], "relaxed_in": "r²SCAN+rVV10", "starting_structure": "a calculated one from the Alexandria database"}, "ground_state": {"method": "r²SCAN+rVV10", "program": "dft", "energy_above_hull_meV_per_atom": 64, "band_gap_eV": 0.47, "magnetic_order": "ferromagnetic", "kind_of_order_is_decided_in_this_method": false}, "notes_on_the_results": {"notes": ["Both edges belong to the minority spin.", "The remaining notes are on the crystal's structure and ground state.", "The magnetic order is undecided, since the lowest states are too close to rank with confidence.", "A distortion to a lower symmetry strains the crystal by up to 0.8% and shifts atoms by up to 0.03 Å, which is averaged out in the structure that is given.", "The ground state leaves out spin–orbit coupling, which is strong on Ru, and can change or remove the moments, and with them the order and any gap."]}, "run_times": {"this_property": ["HSE06 single point (9 atoms, 24 k-points, spin-polarised): 17 s on 16 vCPUs (AMD EPYC)."]}}